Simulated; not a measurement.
{"formula": "BaAg3Ga2", "space_group": "P6/mmm", "property": "Bader charges", "method": {"name": "r²SCAN, with Bader's analysis of the density", "program": "our DFT code", "known_error": "In our tests on over 100 crystals, our DFT code's and VASP's mean charges of an element differed by 0.01 e in the median, and by about 0.3 e at most, in perchlorates, where our DFT code's match a calculation with all the electrons."}, "notes": ["A Bader charge is not an oxidation state: in a salt it's usually smaller, and in an alloy it also counts how the atoms share the space.", "Our own script averages the atoms' charges, and gives any maximum of the density on a bond between two like atoms of a non-metal or metalloid to those atoms.", "Electrons between the atoms, as in an electride, count as an atom's unless the density has a maximum there."], "structure": {"cell": {"a": 5.97, "c": 4.291}, "sites": [["Ba", "1a", 0, 0, 0], ["Ag", "3g", 0.5, 0, 0.5], ["Ga", "2c", "1/3", "2/3", 0]], "relaxed_in": "r²SCAN", "starting_structure": "a calculated one from the Alexandria database"}, "values": {"mean_charges_e": {"Ba": 1.23, "Ag": -0.43, "Ga": 0.03}, "mean_basin_volumes_Å3": {"Ba": 27.1, "Ag": 22.7, "Ga": 18.6}}, "ground_state": {"method": "r²SCAN", "program": "our DFT code", "energy_above_hull_meV_per_atom": 89, "magnetic_order": "none"}, "notes_on_the_results": {"notes": ["The remaining notes are on the crystal's structure and ground state.", "Another structure of this formula, one from Alexandria in space group Cmcm, lies 64 meV per atom below the crystal."]}, "run_times": {"this_property": ["Our DFT code, r²SCAN single point with Bader charges (6 atoms, 972 k-points): 11 s on 4 vCPUs (AMD EPYC)."]}}